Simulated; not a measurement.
{"molecule": "MoCl4(NEtMe)", "what": "The cross section and rate for the ionisation of tetrachloro(ethylmethylamido)molybdenum by electrons, with its polarisability, in the gas", "formula": "C3H8Cl4MoN", "ligands": {"NEtMe": "ethylmethylamido"}, "about": "Each species is calculated as one molecule in vacuum, in its lowest form found. Molecules are chosen to fill series, and some have never been made.", "series": ["The ions of MCl4(NEtMe), in the gas", "The ions of MoCl4X, in the gas"], "method": {"structure": "The lowest form found of the neutral, a doublet, from starts that the learned potential OrbMol-v2 proposed. It was relaxed in ωB97X-D3(BJ), in PySCF.", "cross_section": "The binary-encounter-Bethe (BEB) model of Kim and Rudd (Phys. Rev. A 50, 3954), a formula with no fitted constant, on the binding and kinetic energies of Hartree–Fock orbitals from PySCF 2.15.1. Those are in def2-TZVP. The level with the largest share (56%) of the orbital that ωB97X-D3(BJ)'s ion lacks is moved to ωB97M-V's vertical ionisation energy, as is any that lies above that, and the others keep Hartree–Fock's energies, which are often too deep. The rates depend strongly on those levels, so they're rougher than the peak. It's the total over all the ions that a collision gives, but leaves out excitation followed by autoionisation. Orbitals of like energies are listed together. Atoms beyond Ne have that basis uncontracted, and SBKJC core potentials, after Huo and Kim (Chem. Phys. Lett. 319, 576). Ionisation from those cores is left out.", "on_G₀W₀'s_levels": "The same sum, on ωB97X-D3(BJ)'s orbitals in that basis, with their binding energies from PySCF's G₀W₀ (density-fitted, by analytic continuation), and with no level moved. Each estimates a band of the photoelectron spectrum, without spin–orbit coupling, though beyond about 20 eV a real band often breaks up into satellites. Levels that DFT puts deeper than 40 eV only keep DFT's energies, and are marked so. A level's make-up is Löwdin's, in the free atoms' orbitals. Each spin has levels of its own, which only roughly stand for the ion's multiplets.", "dipole_and_polarisability": "ωB97M-V without its VV10 term, in PySCF, with all electrons in x2c-TZVPPall and diffuse functions. The polarisability is the electronic part alone, from the dipole in small static fields."}, "checks_against_measurements": ["On 1 measured peak cross section of a transition metal's compound, BEB on Hartree–Fock's levels is off by 0.30 Å² (2.0%), but that is too few to judge. BEB on G₀W₀'s levels is off by 9.7%.", "The rates, and the cross sections away from the peak, aren't checked.", "On 23 measured first photoelectron bands of transition metals' compounds (mostly closed shells), G₀W₀ is off by a mean of 0.25 eV (2.6%) and at most 0.7 eV, which passes the limit of 5% that was set beforehand. Their deeper levels aren't checked.", "On 16 measured polarisabilities (of hydrides, halides, three metallocenes and OsO4), ωB97M-V is off by a mean of 0.31 Å³ (3.6%), which passes the limit of 6% that was set beforehand, as do its trends. It had no case like this one, so this counts as unchecked."], "doubts": ["Some of these results are doubtful; see the notes after them."], "vertical_ionisation_energy_eV": {"ωB97M-V": 8.59, "PBE0-D3(BJ)": 8.28, "r²SCAN-D4": 7.93, "B2GP-PLYP-D3(BJ)": 7.9}, "Hartree–Fock_orbitals_[binding_eV,kinetic_eV,electrons]": [[10.6, 34.3, 1], [10.7, 25.8, 1], [10.7, 35.4, 1, "moved to the ionisation energy"], [11.2, 25.7, 1], [11.3, 33.5, 1], [11.4, 23.7, 2], [11.4, 27.3, 1], [11.7, 24.8, 3], [12.7, 24.4, 3], [13.0, 23.4, 2], [13.4, 23.4, 1], [13.8, 21.2, 1], [14.1, 27.9, 3], [14.5, 26.4, 2], [14.6, 30.4, 1], [14.9, 36.5, 2], [15.1, 30.8, 2], [15.8, 33.4, 3], [16.4, 36.1, 2], [16.9, 29.6, 2], [17.6, 31.9, 2], [18.2, 29.3, 1], [19.4, 32.8, 1], [19.4, 36.9, 1], [20.5, 33.6, 3], [23.7, 39.8, 1], [24.2, 38.8, 1], [26.9, 39.0, 2], [28.1, 15.7, 4], [29.1, 15.7, 4], [29.7, 37.9, 2], [34.6, 47.2, 1], [36.6, 52.9, 1], [51.3, 50.5, 1], [52.8, 50.1, 2], [55.9, 50.0, 3], [84.2, 33.2, 1], [86.9, 32.9, 1], [308.0, 435.9, 6], [427.5, 601.9, 2]], "BEB_cross_section_Å²": {"10 eV": 0.127, "12 eV": 0.688, "15 eV": 3.26, "20 eV": 8.99, "30 eV": 17.2, "50 eV": 24.2, "70 eV": 25.7, "100 eV": 25.0, "200 eV": 19.8, "500 eV": 11.6, "1000 eV": 7.0}, "its_peak": {"eV": 74, "Å²": 25.7}, "BEB_rate_coefficient_for_Maxwellian_electrons_m³_per_s": {"kT = 2 eV": {"value": 5.2e-16, "with_the_methods'_highest_and_lowest_ionisation_energies": [5.2e-16, 6.1e-16]}, "kT = 3 eV": {"value": 4.6e-15, "with_the_methods'_highest_and_lowest_ionisation_energies": [4.6e-15, 4.9e-15]}, "kT = 5 eV": {"value": 3.2e-14, "with_the_methods'_highest_and_lowest_ionisation_energies": [3.2e-14, 3.3e-14]}, "kT = 10 eV": {"value": 1.7e-13, "with_the_methods'_highest_and_lowest_ionisation_energies": [1.7e-13, 1.7e-13]}}, "on_G₀W₀'s_levels": {"G₀W₀_levels_[binding_eV,kinetic_eV,electrons,make-up]": [[8.7, 47.9, 1, "52% Cl 3p, 47% Mo 4d"], [10.1, 26.3, 1, "99% Cl 3p"], [10.1, 34.0, 2, "64% Cl 3p, 25% N 2p"], [10.4, 27.5, 1, "97% Cl 3p"], [10.7, 26.6, 3, "95% Cl 3p"], [10.8, 24.5, 3, "98% Cl 3p"], [11.8, 26.8, 4, "81% Cl 3p"], [12.0, 26.8, 2, "78% Cl 3p"], [12.8, 27.5, 2, "64% Cl 3p"], [13.1, 25.4, 2, "57% Cl 3p"], [13.3, 30.5, 3, "49% Cl 3p"], [13.6, 28.6, 3, "47% Cl 3p"], [13.8, 31.2, 3, "41% Cl 3p"], [14.0, 31.2, 1, "31% C 2p, 26% Cl 3p"], [14.4, 34.2, 2, "44% C 2p"], [15.3, 29.8, 2, "60% C 2p, 31% H 1s"], [15.6, 33.0, 2, "52% C 2p, 24% H 1s"], [16.5, 32.9, 2, "46% C 2p, 23% N 2p"], [17.3, 31.8, 2, "47% C 2p, 25% N 2p"], [17.8, 31.8, 2, "45% C 2p, 24% N 2p"], [20.8, 39.8, 2, "30% H 1s, 26% C 2s"], [23.2, 39.8, 2, "37% C 2s, 28% H 1s"], [23.8, 15.9, 4, "91% Cl 3s"], [24.7, 15.8, 4, "89% Cl 3s"], [25.3, 38.7, 2, "53% C 2s, 24% H 1s"], [29.2, 49.5, 2, "44% N 2s, 25% C 2s"], [47.7, 50.3, 2, "98% Mo 4p", "DFT's"], [48.9, 50.1, 4, "97% Mo 4p", "DFT's"], [75.7, 33.3, 2, "97% Mo 4s", "DFT's"], [281.4, 435.5, 6, "99% C 1s", "DFT's"], [394.7, 601.3, 2, "100% N 1s", "DFT's"]], "BEB_cross_section_Å²": {"10 eV": 0.0915, "12 eV": 1.21, "15 eV": 4.94, "20 eV": 12.0, "30 eV": 21.5, "50 eV": 28.9, "70 eV": 30.2, "100 eV": 29.1, "200 eV": 22.6, "500 eV": 13.1, "1000 eV": 7.88}, "its_peak": {"eV": 70, "Å²": 30.2}, "BEB_rate_coefficient_for_Maxwellian_electrons_m³_per_s": {"kT = 2 eV": 7.7e-16, "kT = 3 eV": 6.5e-15, "kT = 5 eV": 4.2e-14, "kT = 10 eV": 2.2e-13}, "agreement": "Its first level, at 8.71 eV, is 1% above ωB97M-V's vertical ionisation energy. Its peak is 17% above that on Hartree–Fock's levels, and its rate at kT = 3 eV is 42% above theirs."}, "in_ωB97M-V": {"dipole_moment_D": 6.32, "mean_polarisability_Å³": 22.9}, "atoms_in_ωB97X-D3(BJ)_Å": "Mo 0.000 0.000 0.000; Cl -1.343 -1.657 0.722; Cl 1.823 -1.330 0.587; Cl -1.903 1.319 -0.190; Cl 0.938 1.619 1.251; C 0.104 -2.085 -3.137; C -0.476 -0.742 -2.712; N 0.407 -0.027 -1.778; C 1.675 0.495 -2.269; H 0.279 -2.723 -2.258; H 1.054 -1.968 -3.680; H -0.606 -2.596 -3.804; H -0.643 -0.068 -3.570; H -1.449 -0.874 -2.218; H 2.115 1.176 -1.529; H 1.504 1.042 -3.210; H 2.376 -0.340 -2.429", "notes_on_the_results": {"doubts": ["ωB97M-V lies 0.31 eV outside the other functionals' range for the vertical ionisation energy, so the main value is unsure. In smaller compounds of transition metals where it did so, CCSD(T) usually lay towards the others."]}, "run_times": ["ωB97X-D3(BJ) relaxations of a neutral species, with its vibrations, and its single points in four functionals and with spin–orbit coupling, and its ions at that structure, its Hartree–Fock orbitals and its dipole in small fields, in PySCF (17 atoms): 5,274 s on 8 vCPUs (AMD EPYC).", "ωB97X-D3(BJ) single points of a neutral and its cation, with the neutral's Hartree–Fock orbitals and G0W0 levels, in PySCF (17 atoms): 726 s on 8 vCPUs (AMD EPYC)."]}